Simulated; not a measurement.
{"film": "amorphous In–Ga–Zn oxide (In:Ga:Zn = 1:2:1)", "defect": "one H in an oxygen vacancy", "method": "Plane-wave PAW DFT in VASP 6.6.1, with the potentials In_d, Ga_d_GW, Zn, O and H, at 450 eV, in a periodic amorphous cell of about 72 metal atoms, made self-consistent at the one k-point (¼, ¼, ¼). Each run begins with a rough one in PBEsol, which in a charged cell gives a BRMIX warning, as it starts from neutral atoms. Every run is a single point at a structure that r²SCAN relaxed in our DFT code, in a cell that a learned potential had quenched. A defect's structure is a minimum from a search about one site. It needn't be the lowest there, nor its charge the stable one. The cell has one defect for about 100 O, and a uniform background cancels any charge. Its O are matched to the perfect film's by the least movement, which also names any vacant site, and a distance from the defect is from the nearest of that site and its H. r²SCAN and LAK are meta-GGAs, and HSE06 is a screened hybrid. A shift is a core electron's binding energy, as XPS sees it, less its element's mean in the perfect cell. An initial-state shift has no hole, and is that of the depth of r²SCAN's 1s level, for the metals too. A shift with the hole comes from the cost in total energy of taking an electron from one atom's O 1s, In 3d, Ga 2p or Zn 2p shell and out of the cell, while the valence electrons relax, without spin, and the atoms and the other core electrons are held. That cost less the 1s level's depth is set against its mean over eight O, or two atoms of that metal, drawn at random from the perfect cell, and the difference is added to the initial-state shift. A defect's cell is aligned with the perfect one on the levels of the half of the atoms that lie furthest from the defect. The atoms described are any hydroxyl's O, the nearest metal to any H on metal and, where electrons are trapped, the nearby metal or pair of metals whose spheres gain most s electrons in r²SCAN. Beside an H, those must also match the metals that hold the electrons in our DFT code. If that leaves no O or no metal, the most changed one is added, which is that within 4 Å whose 1s level the defect moves most, up or down. In, Ga and Zn count as bonded to O within 2.65, 2.35 and 2.5 Å, and to H within 2.45, 2.2 and 2.25, and H to O within 1.3. Sites with no such form, which can be most of them, give no value. Two sites that lead to one form count once, and a quantity is over those that have it in all its methods.", "film's_making": "The film is modelled by 8 cubic, periodic and stoichiometric cells of 171 atoms, with no surface and no hydrogen of their own. A learned potential cooled each from a melt, at 10 K/ps from 1,900 to 700 K, at no pressure. r²SCAN relaxed the cells to zero pressure, though a cube keeps a shear stress of about 1 GPa, and aged them: it put a vacancy (neutral, and +2) or a proton at each O, or a hydride beside each metal atom, relaxed, undid that and relaxed again, and kept any form that was over 0.04 eV lower with no O–O or metal–metal bond. A wider search can still find lower ones. A sputtered or ALD film isn't made so, and its structure may differ.", "known_errors": "An initial-state shift can have the wrong sign beside a defect: in our first 450 or so defects, r²SCAN's hole added 0.4 to 1.0 eV at a hydroxyl, and took 0.3 to 1.0 eV from a metal with trapped electrons, 0.2 ± 0.1 from a hydride's metal and 0.1 ± 0.2 from an O beside a vacancy. Beside a charged defect that was alone, with no free carriers, the shifts would be roughly 0.2 eV higher for each positive charge and lower for each negative one, which can be 100% of them, and that isn't added. The few drawn atoms leave the zero of the shifts with a hole unsure by about 0.04 eV, or 8% of a shift of 0.5 eV. In five defects' cells, a cutoff of 600 eV or four k-points moved r²SCAN's shifts by at most 0.01 eV, or 2% of their mean size. Between gases, such shifts were within about 5% of those of PySCF with all electrons, though each metal had only two or three gases. No larger cell was tried, and no second code has repeated a film.", "lab_check": "Against hydroxyls' measured O 1s shifts in eight crystalline hydroxides and oxyhydroxides, r²SCAN's were 14% (0.16 eV) off on average, mostly too small, which passes our bar of 25%. LAK's and HSE06's were 12% off. In amorphous InGaZnO₄, ZnGa₂O₄ and ZnAl₂O₄, seven separations of O 1s from a metal's line, less the same in that metal's own oxide, were 92% (0.23 eV) off in r²SCAN, which misses that bar, though the sources themselves scatter by 0.1 to 0.3 eV. The shifts of metal–metal bonds in GaSe and InSe had the right sign and were 33% too small, but are too few for a test. No shift at a vacancy or a hydride was checked.", "summary_of": "XPS shifts", "density_g/cm³": 5.66, "cells": 8, "the Ga 2p shift of a metal with a share of the trapped electrons at charge −1 (with two electrons trapped on metals), with the hole, in eV": {"values": 21, "how_many_of_those_are_of_a_form_that": {"is of a sort that in HSE06 is almost never as stable as charge +1, except in Ga-rich films with no In": 21, "lies over another that a wider search found at its site": 9, "is shallow in r²SCAN, and may ionise in a larger cell": 5, "relaxes to another structure in HSE06": 1, "leaves a lasting rearrangement of the film": 4}, "mean": {"r²SCAN": -0.65, "LAK": -0.69, "HSE06": -0.69}, "standard_deviation": {"r²SCAN": 0.18, "LAK": 0.19, "HSE06": 0.2}, "least": {"r²SCAN": -1.05, "LAK": -1.17, "HSE06": -1.12}, "most": {"r²SCAN": -0.34, "LAK": -0.4, "HSE06": -0.35}}, "the Ga 2p shift of the nearest metal to an H on metal at charge +1, with the hole, in eV": {"values": 18, "how_many_of_those_are_of_a_form_that": {"leaves a lasting rearrangement of the film": 4}, "mean": {"r²SCAN": 0.07, "LAK": 0.07, "HSE06": 0.06}, "standard_deviation": {"r²SCAN": 0.19, "LAK": 0.19, "HSE06": 0.21}, "least": {"r²SCAN": -0.33, "LAK": -0.3, "HSE06": -0.37}, "most": {"r²SCAN": 0.38, "LAK": 0.43, "HSE06": 0.4}, "mean_by_the_atom's_neighbours,_or_for_a_hydroxyl's_H_by_its_O's": {"3 O and 1 H (15 values)": {"r²SCAN": 0.08, "LAK": 0.07, "HSE06": 0.07}, "4 O and 1 H (3 values)": {"r²SCAN": 0.01, "LAK": 0.04, "HSE06": -0.01}}}, "the Ga 2p shift of the nearest metal to an H on metal at charge −1 (with two electrons trapped on metals), with the hole, in eV": {"values": 15, "how_many_of_those_are_of_a_form_that": {"is of a sort that in HSE06 is almost never as stable as charge +1, except in Ga-rich films with no In": 15, "leaves a lasting rearrangement of the film": 6, "lies over another that a wider search found at its site": 7, "is shallow in r²SCAN, and may ionise in a larger cell": 5, "relaxes to another structure in HSE06": 1}, "mean": {"r²SCAN": -0.24, "LAK": -0.24, "HSE06": -0.27}, "standard_deviation": {"r²SCAN": 0.27, "LAK": 0.27, "HSE06": 0.28}, "least": {"r²SCAN": -0.77, "LAK": -0.76, "HSE06": -0.84}, "most": {"r²SCAN": 0.27, "LAK": 0.27, "HSE06": 0.27}, "mean_by_the_atom's_neighbours,_or_for_a_hydroxyl's_H_by_its_O's": {"3 O and 1 H (9 values)": {"r²SCAN": -0.16, "LAK": -0.17, "HSE06": -0.19}, "4 O and 1 H (6 values)": {"r²SCAN": -0.35, "LAK": -0.35, "HSE06": -0.38}}}, "the In 3d shift of a metal with a share of the trapped electrons at charge −1 (with two electrons trapped on metals), with the hole, in eV": {"values": 22, "how_many_of_those_are_of_a_form_that": {"is of a sort that in HSE06 is almost never as stable as charge +1, except in Ga-rich films with no In": 22, "leaves a lasting rearrangement of the film": 6, "lies over another that a wider search found at its site": 12, "is shallow in r²SCAN, and may ionise in a larger cell": 6, "relaxes to another structure in HSE06": 1}, "mean": {"r²SCAN": -0.5, "LAK": -0.51, "HSE06": -0.56}, "standard_deviation": {"r²SCAN": 0.27, "LAK": 0.27, "HSE06": 0.29}, "least": {"r²SCAN": -0.88, "LAK": -0.89, "HSE06": -0.98}, "most": {"r²SCAN": 0.15, "LAK": 0.16, "HSE06": 0.14}, "mean_by_the_atom's_neighbours,_or_for_a_hydroxyl's_H_by_its_O's": {"3 O (3 values)": {"r²SCAN": -0.66, "LAK": -0.66, "HSE06": -0.75}, "4 O (13 values)": {"r²SCAN": -0.47, "LAK": -0.49, "HSE06": -0.52}, "5 O (3 values)": {"r²SCAN": -0.59, "LAK": -0.59, "HSE06": -0.68}}}, "the In 3d shift of the nearest metal to an H on metal at charge −1 (with two electrons trapped on metals), with the hole, in eV": {"values": 4, "how_many_of_those_are_of_a_form_that": {"lies over another that a wider search found at its site": 2, "is of a sort that in HSE06 is almost never as stable as charge +1, except in Ga-rich films with no In": 4, "is shallow in r²SCAN, and may ionise in a larger cell": 1}, "mean": {"r²SCAN": -0.01, "LAK": -0.02, "HSE06": -0.03}, "standard_deviation": {"r²SCAN": 0.09, "LAK": 0.1, "HSE06": 0.1}, "least": {"r²SCAN": -0.13, "LAK": -0.13, "HSE06": -0.15}, "most": {"r²SCAN": 0.1, "LAK": 0.11, "HSE06": 0.08}}, "the O 1s shift of the most changed O within 4 Å at charge +1, with the hole, in eV": {"values": 24, "how_many_of_those_are_of_a_form_that": {"leaves a lasting rearrangement of the film": 7, "lies over another that a wider search found at its site": 2}, "mean": {"r²SCAN": 0.24, "LAK": 0.25, "HSE06": 0.26}, "standard_deviation": {"r²SCAN": 0.46, "LAK": 0.47, "HSE06": 0.48}, "least": {"r²SCAN": -0.92, "LAK": -0.93, "HSE06": -0.92}, "most": {"r²SCAN": 1.13, "LAK": 1.12, "HSE06": 1.16}, "mean_by_the_atom's_neighbours,_or_for_a_hydroxyl's_H_by_its_O's": {"Ga2Zn (5 values)": {"r²SCAN": 0.29, "LAK": 0.29, "HSE06": 0.28}, "In2Ga (3 values)": {"r²SCAN": 0.09, "LAK": 0.11, "HSE06": 0.11}, "InGaZn (3 values)": {"r²SCAN": 0.26, "LAK": 0.27, "HSE06": 0.27}}}, "the O 1s shift of the most changed O within 4 Å at charge −1 (with two electrons trapped on metals), with the hole, in eV": {"values": 28, "how_many_of_those_are_of_a_form_that": {"is of a sort that in HSE06 is almost never as stable as charge +1, except in Ga-rich films with no In": 28, "leaves a lasting rearrangement of the film": 7, "lies over another that a wider search found at its site": 13, "is shallow in r²SCAN, and may ionise in a larger cell": 9, "relaxes to another structure in HSE06": 1}, "mean": {"r²SCAN": -0.37, "LAK": -0.39, "HSE06": -0.4}, "standard_deviation": {"r²SCAN": 0.42, "LAK": 0.43, "HSE06": 0.43}, "least": {"r²SCAN": -1.26, "LAK": -1.3, "HSE06": -1.31}, "most": {"r²SCAN": 0.49, "LAK": 0.51, "HSE06": 0.51}, "mean_by_the_atom's_neighbours,_or_for_a_hydroxyl's_H_by_its_O's": {"Ga2Zn (5 values)": {"r²SCAN": -0.41, "LAK": -0.43, "HSE06": -0.43}, "InGa2 (5 values)": {"r²SCAN": -0.28, "LAK": -0.29, "HSE06": -0.3}, "InGaZn (4 values)": {"r²SCAN": -0.49, "LAK": -0.51, "HSE06": -0.52}}}, "the Zn 2p shift of a metal with a share of the trapped electrons at charge −1 (with two electrons trapped on metals), with the hole, in eV": {"values": 7, "how_many_of_those_are_of_a_form_that": {"is of a sort that in HSE06 is almost never as stable as charge +1, except in Ga-rich films with no In": 7, "is shallow in r²SCAN, and may ionise in a larger cell": 3, "lies over another that a wider search found at its site": 3}, "mean": {"r²SCAN": -0.21, "LAK": -0.26, "HSE06": -0.27}, "standard_deviation": {"r²SCAN": 0.21, "LAK": 0.23, "HSE06": 0.22}, "least": {"r²SCAN": -0.53, "LAK": -0.61, "HSE06": -0.61}, "most": {"r²SCAN": 0.1, "LAK": 0.08, "HSE06": 0.05}}, "the Zn 2p shift of the nearest metal to an H on metal at charge +1, with the hole, in eV": {"values": 4, "how_many_of_those_are_of_a_form_that": {"leaves a lasting rearrangement of the film": 2, "lies over another that a wider search found at its site": 2}, "mean": {"r²SCAN": 0.18, "LAK": 0.15, "HSE06": 0.17}, "standard_deviation": {"r²SCAN": 0.35, "LAK": 0.35, "HSE06": 0.36}, "least": {"r²SCAN": -0.27, "LAK": -0.29, "HSE06": -0.28}, "most": {"r²SCAN": 0.56, "LAK": 0.54, "HSE06": 0.57}}, "the Zn 2p shift of the nearest metal to an H on metal at charge −1 (with two electrons trapped on metals), with the hole, in eV": {"values": 9, "how_many_of_those_are_of_a_form_that": {"lies over another that a wider search found at its site": 4, "is of a sort that in HSE06 is almost never as stable as charge +1, except in Ga-rich films with no In": 9, "leaves a lasting rearrangement of the film": 1, "is shallow in r²SCAN, and may ionise in a larger cell": 3}, "mean": {"r²SCAN": 0.11, "LAK": 0.1, "HSE06": 0.1}, "standard_deviation": {"r²SCAN": 0.25, "LAK": 0.25, "HSE06": 0.25}, "least": {"r²SCAN": -0.44, "LAK": -0.45, "HSE06": -0.48}, "most": {"r²SCAN": 0.38, "LAK": 0.34, "HSE06": 0.37}, "mean_by_the_atom's_neighbours,_or_for_a_hydroxyl's_H_by_its_O's": {"3 O and 1 H (5 values)": {"r²SCAN": 0.18, "LAK": 0.14, "HSE06": 0.17}, "4 O and 1 H (4 values)": {"r²SCAN": 0.03, "LAK": 0.03, "HSE06": 0.01}}}, "the change from the perfect film in the mean initial-state shift of the O within 4 Å of the defect at charge +1, in eV": {"values": 24, "how_many_of_those_are_of_a_form_that": {"leaves a lasting rearrangement of the film": 7, "lies over another that a wider search found at its site": 2}, "mean": {"r²SCAN": 0.1}, "standard_deviation": {"r²SCAN": 0.08}, "least": {"r²SCAN": -0.1}, "most": {"r²SCAN": 0.26}}, "the change from the perfect film in the mean initial-state shift of the O within 4 Å of the defect at charge −1 (with two electrons trapped on metals), in eV": {"values": 28, "how_many_of_those_are_of_a_form_that": {"is of a sort that in HSE06 is almost never as stable as charge +1, except in Ga-rich films with no In": 28, "leaves a lasting rearrangement of the film": 7, "lies over another that a wider search found at its site": 13, "is shallow in r²SCAN, and may ionise in a larger cell": 9, "relaxes to another structure in HSE06": 1}, "mean": {"r²SCAN": -0.08}, "standard_deviation": {"r²SCAN": 0.1}, "least": {"r²SCAN": -0.27}, "most": {"r²SCAN": 0.11}}, "the change from the perfect film in the number of the cell's O with an initial-state shift of over +0.8 eV at charge +1": {"values": 24, "how_many_of_those_are_of_a_form_that": {"leaves a lasting rearrangement of the film": 7, "lies over another that a wider search found at its site": 2}, "mean": {"r²SCAN": 0.54}, "standard_deviation": {"r²SCAN": 1.67}, "least": {"r²SCAN": -2.0}, "most": {"r²SCAN": 4.0}}, "the change from the perfect film in the number of the cell's O with an initial-state shift of over +0.8 eV at charge −1 (with two electrons trapped on metals)": {"values": 28, "how_many_of_those_are_of_a_form_that": {"is of a sort that in HSE06 is almost never as stable as charge +1, except in Ga-rich films with no In": 28, "leaves a lasting rearrangement of the film": 7, "lies over another that a wider search found at its site": 13, "is shallow in r²SCAN, and may ionise in a larger cell": 9, "relaxes to another structure in HSE06": 1}, "mean": {"r²SCAN": -0.14}, "standard_deviation": {"r²SCAN": 1.15}, "least": {"r²SCAN": -2.0}, "most": {"r²SCAN": 3.0}}}